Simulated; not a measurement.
{"formula": "ScHfAg2Sn2", "space_group": "P3m1", "property": "Mössbauer parameters", "of": {"nucleus": "119Sn"}, "method": {"name": "r²SCAN", "program": "dft", "known_error": "In our tests its isomer shifts missed 27 measured ones by 0.12 mm/s on average, and its splittings were typically a quarter off, and too large for tin(II)."}, "notes": ["The parameters are for atoms at rest. Velocities are for the γ ray of 23.87 keV. The splitting has the sign of eQVzz, for the excited level's tabulated quadrupole moment Q of −132 mb (Stone, IAEA, INDC(NDS)-0833, 2021). A site's number counts its element's sites in the structure's order.", "The isomer shift is against CaSnO₃ or SnO₂, from the density at the nucleus by a straight line that is fitted to the measured shifts of 27 sites. How well it ranks similar crystals hasn't been tested.", "Spin–orbit coupling is left out, which can move the gradients at and beside Hf and Sn. In our tests it moved some heavy elements' by next to nothing, and Bi's in Bi₂Se₃ by over half."], "values": {"sites": {"Sn1": {"isomer_shift_mm_per_s": 1.61, "quadrupole_splitting_mm_per_s": -0.17, "Vzz_1e21_V_per_m2": 2.11, "asymmetry": 0, "Vzz_axis": "along c (towards a neighbouring Ag)"}, "Sn2": {"isomer_shift_mm_per_s": 1.6, "quadrupole_splitting_mm_per_s": -0.43, "Vzz_1e21_V_per_m2": 5.23, "asymmetry": 0, "Vzz_axis": "along c (towards a neighbouring Ag)"}}, "mean_isomer_shift_mm_per_s": 1.61}, "structure": {"cell": {"a": 4.643, "c": 6.712}, "sites": [["Sc", "1a", 0, 0, 0], ["Hf", "1a", 0, 0, 0.4994], ["Ag", "1b", "1/3", "2/3", 0.1915], ["Ag", "1c", "2/3", "1/3", 0.6844], ["Sn", "1b", "1/3", "2/3", 0.7643], ["Sn", "1c", "2/3", "1/3", 0.2641]], "relaxed_in": "r²SCAN", "starting_structure": "a calculated one from the Open Quantum Materials Database"}, "ground_state": {"method": "r²SCAN", "program": "dft", "energy_above_hull_meV_per_atom": 78, "magnetic_order": "none"}, "notes_on_the_results": {"notes": ["By Löwdin's projections, Sn1's valence shell holds 1.43 s and 3.43 p electrons, of which the p orbital along the axis of Vzz holds 1.13 electrons, and the two across it 1.15 each on average; Sn2's valence shell holds 1.42 s and 3.42 p electrons, of which the p orbital along the axis of Vzz holds 1.10 electrons, and the two across it 1.16 each on average. These counts move charge from anions to cations, so they compare only between sites with like neighbours, and to about 0.03 electron. In our tests an imbalance of under 0.2 electron followed the gradient poorly. In a few test crystals an s electron was worth about +3.6 mm/s of shift, and a p electron −0.4."]}, "run_times": {"this_property": ["r²SCAN single point with electric field gradients (6 atoms, 3,600 k-points): 16 s on 16 vCPUs (AMD EPYC).", "r²SCAN single point with electric field gradients (6 atoms, 1,764 k-points): 59 s on 4 vCPUs (AMD EPYC).", "r²SCAN single point (6 atoms, 864 k-points): 35 s on 4 vCPUs (AMD EPYC).", "Together these used 11 vCPU-minutes."]}}